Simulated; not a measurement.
{"formula": "Al8SbAs7", "space_group": "F-43m", "property": "point defect", "of": {"defect": "C on Sb's site"}, "method": {"name": "r²SCAN supercell at one k-point, searched from several starting structures in PBEsol, corrected for its size, and set against HSE06's band edges, with the energies of the states that are stable or nearly so from a larger supercell of 128 atoms", "program": "VASP 6.6.1, with our DFT code for the band edges and the permittivity, and pydefect 0.10.1 for the correction", "known_error": "Twenty-four acceptors' levels were 0.26 eV from measured ones on average, and mostly too deep; formation energies were 0.5 eV off for Schottky and Frenkel pairs, nearly all in halides, and a like calculation of neutral oxygen vacancies was 0.8 eV off; those tests had no larger supercell, with which 21 acceptors' error fell from 0.22 to 0.16 eV."}, "notes": ["Charges from +1 to −1 were calculated, in a supercell of 64 atoms whose images lie 11.5 Å apart. There, at one mean-value k-point, away from Γ, VASP relaxed nine defect structures with PBEsol, and then, with r²SCAN, the best at each charge that the defect held. A relaxation stops, often at its first step in the second functional, once it is predicted to gain under 4 meV more in the first or 8 meV in the second, and that gain is counted. One that runs out of steps may have up to 50 meV left. The size correction (after Kumagai and Oba) uses a static permittivity of 10.5.", "Only the nearest neighbours are listed, so longer bonds may be left out.", "The remaining notes are on the crystal's structure and ground state.", "The gap in r²SCAN is typically 20 to 30% too narrow, by our tests.", "With spin–orbit coupling a gap in r²SCAN is usually too narrow, so it needn't be nearer the real one than the gap without."], "values": {"host_band_gap_eV": 1.65, "stable_charges": [0, -1], "transition_levels": [{"charges": "0/-1", "above_valence_band_eV": 0.08, "below_conduction_band_eV": 1.57, "kind": "shallow acceptor"}], "formation_energy_with_fermi_level_at_valence_band_top_eV": {"0": 1.28, "-1": 1.36}, "formation_energy_with_fermi_level_in_mid_gap_eV": 0.53, "growth_for_these_energies": {"favours_the_defect": "most", "chemical_potentials_from_elements_at_0_K_eV": {"C": 0.0, "Sb": -0.15}, "in_equilibrium_with": ["the phases into which the crystal would decompose, in its place", "elemental C", "solid AlAs from the Materials Project", "solid Al₄C₃ from the Materials Project"]}}, "structure": {"cell": {"a": 11.485}, "sites": [["Al", "16e", 0.13, 0.13, 0.13], ["Al", "16e", 0.6246, 0.6246, 0.6246], ["Sb", "4a", 0, 0, 0], ["As", "4b", 0.5, 0.5, 0.5], ["As", "24g", 0.5004, 0.25, 0.25]], "relaxed_in": "r²SCAN", "starting_structure": "an ordered model of a disordered alloy, made by putting other elements into a structure from the Materials Project or the Crystallography Open Database and relaxing it with the learned potential PET-OMat"}, "ground_state": {"method": "r²SCAN", "program": "our DFT code", "energy_above_hull_meV_per_atom": 20, "magnetic_order": "none"}, "notes_on_the_results": {"notes": ["Aligned by the mean electrostatic potential, HSE06's valence-band top lies 0.23 eV below r²SCAN's, and its conduction-band bottom 0.05 eV above r²SCAN's, whose gap is 1.37 eV with the supercell's settings. These values leave out spin–orbit coupling, which narrows the ground state's gap by 0.12 eV. Unless it is said below, a deep level stays put while those edges move, so its depth changes by that edge's shift.", "With r²SCAN, VASP also relaxed the states that are stable or nearly so in a larger supercell, of 128 atoms whose images lie 16.2 Å apart, and corrected them likewise. That changed their energies by −0.11 eV at −1. The results include those changes, while the structures and any other state's energy are the first cell's. Counting from the valence-band top, the first cell alone gave (0/−1) shallow, about 0.079 eV from the valence-band top by a hydrogen-like model. A still larger cell might move the formation energy by up to as much again, either way.", "The level (0/−1) is shallow: no deeper state of its hole was found by a search that began in PBEsol, and a hydrogen-like model with a calculated band mass of 0.64 free-electron masses binds it by roughly 0.079 eV.", "At a charge of −1, it has 4 Al at 2.01 Å, where Sb had 4 Al at 2.59 Å.", "These energies put the crystal 20 meV per atom above its competing phases of other formulas, which is within the functional's error, so it is taken as level with them, which narrows the chemical potentials' range or fixes them.", "With the Fermi level less than 0.29 eV below the conduction-band bottom its energy is below zero, so it would form until it had pushed the Fermi level back."]}, "run_times": {"this_property": ["Our DFT code, r²SCAN single point (16 atoms, 3×3×3 k-mesh): 7 s on 4 vCPUs (AMD EPYC).", "Our DFT code, HSE06 single point (16 atoms, 4×4×4 k-mesh): 30 s on 16 vCPUs (AMD EPYC).", "Our DFT code, r²SCAN single point with band energies (16 atoms, 4×4×4 k-mesh, bands at 4 k-points): 11 s on 4 vCPUs (AMD EPYC).", "Our DFT code, r²SCAN DFPT Γ-point phonons, permittivity and Born charges with their ground state (16 atoms, 4×4×4 k-mesh, 4×4×4 k-mesh for the density and further k-points of its own for the field's response): 36 s on 16 vCPUs (AMD EPYC).", "pydefect, finite-size charge corrections, 10 runs: 2 to 3 s each on 4 vCPUs (Intel Xeon), summing to 22 s.", "Its runs, timed or not, include those on the perfect crystal, and any on an element, but not those behind its hull of competing phases."]}}